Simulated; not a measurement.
{"material": "amorphous Ga₀.₆Zr₀.₄O₁.₇ on Si", "family": "amorphous insulators on silicon, germanium and other cubic channels", "design": {"channel": "Si", "host": "Ga", "guest": "Zr", "share": 0.4, "nitrogen": 0}, "what": "one periodic stack of amorphous Ga₀.₆Zr₀.₄O₁.₇ and Si(001), with two interfaces", "formula": "Ga28Zr19O96Si88", "method": "A stack is periodic, with two abrupt interfaces on Si(001), and has no native oxide, interlayer, hydrogen or fixed charge. The insulator has just enough extra anions to take the electrons of the faces' cut bonds. The insulator was melted and quenched between the faces by the learned potential PET-MAD, with every mass set to 25 u, under restraints that keep the channel whole, its back bonds free of anions, the anions apart and the film unpolarised. Then r²SCAN relaxed it for up to about eight steps at one k-point, with the channel's inner planes held, and lined up the two sides by the potentials at their atoms. The insulator's edges are medians over 6 cells of the glass alone, which PET-MAD quenched and r²SCAN relaxed. They are from PBE0 with 1/ε∞ of exact exchange, in one snapshot of PET-MAD's zero-point and 300 K vibrations. The channel's edges are HSE06's at r²SCAN's lattice, with the valence edge raised as spin–orbit coupling raises r²SCAN's. The code is our DFT code, but for the channel's lattice and spin–orbit shift and the glass's ε∞, which are VASP's.", "check_against_measurements": {"summary": "This method failed its check, against internal photoemission from one group on 12 channels and photoemission from seven groups on silicon. Between channels, a change in the insulator's conduction edge over the channel's valence edge was 0.68 eV off (root mean square), where 0.5 was allowed and predicting no change gives 0.70. A change of insulator was 0.69 eV off for electrons, against 0.64, and 0.87 for holes, against 0.92. Without silica, both were about twice as far off as predicting no change. Against internal photoemission, the conduction edges of insulators other than silica lay 0.5 eV too low on silicon, on average, and 0.5 eV too high on germanium. Barriers for holes were 0.7 eV too high on average, and Al₂O₃'s and HfO₂'s on silicon 0.9 to 2.3 eV too high. Nine of the alloy channels weren't compared, SiGe among them. The channel's gap, which the barrier for electrons subtracts, is unchecked, as are the density, the permittivity and the bonds.", "properties": {}}, "caveats": ["The potential feels no long-range field, and it sets where the ions near the interface end up, and so the interface's dipole. Melting eight pairs again in r²SCAN moved their mean barriers by up to 0.7 eV, and the standard errors leave that out.", "A stack has a gap if r²SCAN gives it over 0.3 eV at its one k-point. The others are averaged in, and the mean is unsound if they are the majority.", "By our own rule, a cell is partly crystallised if its cations' strongest Bragg peak is over half a perfect crystal's. Glassy ones have 0.15 to 0.4 of it, and some lie between.", "The hybrid's gaps of these glasses can miss those of real films by about 2 eV either way. Silica's is 9.9 eV against a measured 8.9 (Afanas'ev and Stesmans, 2000)."], "this_stack": {"electron_barrier_ev": 0.069, "hole_barrier_ev": 4.103, "r2scan_gap_at_one_k_point_ev": 0.492}, "mean_of_all_stacks": {"electron_barrier_ev": -0.024, "hole_barrier_ev": 4.195, "percent_with_a_gap": 70.0}, "partly_crystallised": false, "strongest_bragg_peak_of_the_cations": 0.204, "mean_atom_of_the_channel_faces": {"bonds_to_insulator_anions": 2.0, "bonds_to_insulator_cations": 0.0, "bonds_along_the_face": 0.0, "share_with_under_four_bonds": 0.0}, "largest_force_left_ev_angstrom": 0.026, "quench_ps": 15.0, "structure_from_learned_potential": {"lattice_angstrom": [[10.88, 0.0, 0.0], [0.0, 10.88, 0.0], [0.0, 0.0, 32.3]], "sites_fractional": [["Si", 0.0252, 0.0203, 0.4204], ["Si", 0.2297, 0.234, 0.426], ["Si", 0.0365, 0.5185, 0.4236], ["Si", 0.2393, 0.7286, 0.4181], ["Si", 0.5274, 0.0107, 0.4258], ["Si", 0.7334, 0.2206, 0.4227], ["Si", 0.5269, 0.512, 0.4239], ["Si", 0.7305, 0.7234, 0.4243], ["Si", 0.1308, 0.373, 0.3796], ["Si", 0.3803, 0.1256, 0.3852], ["Si", 0.1287, 0.8742, 0.3789], ["Si", 0.3826, 0.6167, 0.3794], ["Si", 0.6286, 0.3682, 0.381], ["Si", 0.8767, 0.1211, 0.379], ["Si", 0.6283, 0.8698, 0.3811], ["Si", 0.8789, 0.619, 0.3834], ["Si", 0.9991, 0.2519, 0.3376], ["Si", 0.2556, 0.0027, 0.3388], ["Si", 0.9977, 0.7491, 0.3384], ["Si", 0.2531, 0.4982, 0.3369], ["Si", 0.4985, 0.2493, 0.3388], ["Si", 0.7502, 0.9969, 0.3375], ["Si", 0.4998, 0.7503, 0.3377], ["Si", 0.7531, 0.497, 0.3388], ["Si", 0.125, 0.125, 0.2947], ["Si", 0.375, 0.375, 0.2947], ["Si", 0.125, 0.625, 0.2947], ["Si", 0.375, 0.875, 0.2947], ["Si", 0.625, 0.125, 0.2947], ["Si", 0.875, 0.375, 0.2947], ["Si", 0.625, 0.625, 0.2947], ["Si", 0.875, 0.875, 0.2947], ["Si", 0.0, 0.0, 0.2526], ["Si", 0.25, 0.25, 0.2526], ["Si", 0.0, 0.5, 0.2526], ["Si", 0.25, 0.75, 0.2526], ["Si", 0.5, 0.0, 0.2526], ["Si", 0.75, 0.25, 0.2526], ["Si", 0.5, 0.5, 0.2526], ["Si", 0.75, 0.75, 0.2526], ["Si", 0.125, 0.375, 0.2105], ["Si", 0.375, 0.125, 0.2105], ["Si", 0.125, 0.875, 0.2105], ["Si", 0.375, 0.625, 0.2105], ["Si", 0.625, 0.375, 0.2105], ["Si", 0.875, 0.125, 0.2105], ["Si", 0.625, 0.875, 0.2105], ["Si", 0.875, 0.625, 0.2105], ["Si", 0.0, 0.25, 0.1684], ["Si", 0.25, 0.0, 0.1684], ["Si", 0.0, 0.75, 0.1684], ["Si", 0.25, 0.5, 0.1684], ["Si", 0.5, 0.25, 0.1684], ["Si", 0.75, 0.0, 0.1684], ["Si", 0.5, 0.75, 0.1684], ["Si", 0.75, 0.5, 0.1684], ["Si", 0.125, 0.125, 0.1263], ["Si", 0.375, 0.375, 0.1263], ["Si", 0.125, 0.625, 0.1263], ["Si", 0.375, 0.875, 0.1263], ["Si", 0.625, 0.125, 0.1263], ["Si", 0.875, 0.375, 0.1263], ["Si", 0.625, 0.625, 0.1263], ["Si", 0.875, 0.875, 0.1263], ["Si", 0.9946, 0.0032, 0.0823], ["Si", 0.2451, 0.2578, 0.0842], ["Si", 0.001, 0.5014, 0.0826], ["Si", 0.2477, 0.7523, 0.0825], ["Si", 0.4991, 0.0019, 0.0837], ["Si", 0.7492, 0.2492, 0.0828], ["Si", 0.4965, 0.5047, 0.0851], ["Si", 0.7502, 0.751, 0.085], ["Si", 0.1289, 0.3855, 0.0379], ["Si", 0.3731, 0.1328, 0.0442], ["Si", 0.1209, 0.8766, 0.0401], ["Si", 0.3774, 0.6299, 0.0407], ["Si", 0.6221, 0.3805, 0.0443], ["Si", 0.8684, 0.1275, 0.0367], ["Si", 0.6292, 0.8783, 0.0427], ["Si", 0.8727, 0.627, 0.0421], ["Si", 0.0179, 0.2397, 0.9979], ["Si", 0.2261, 0.0329, 0.0033], ["Si", 0.9747, 0.7685, 0.9985], ["Si", 0.2838, 0.4898, 0.9945], ["Si", 0.4816, 0.2747, 0.0027], ["Si", 0.7627, 0.9736, 0.994], ["Si", 0.5269, 0.7355, 0.0011], ["Si", 0.7261, 0.5205, 0.0013], ["Zr", 0.0636, 0.5029, 0.8344], ["O", 0.3001, 0.4363, 0.7182], ["O", 0.491, 0.7996, 0.9572], ["O", 0.6666, 0.5675, 0.7228], ["O", 0.91, 0.3561, 0.5442], ["Zr", 0.3959, 0.5478, 0.574], ["O", 0.2147, 0.3748, 0.8394], ["O", 0.9749, 0.4995, 0.6309], ["Ga", 0.165, 0.8929, 0.6259], ["O", 0.4532, 0.3687, 0.8008], ["Ga", 0.9203, 0.9454, 0.6697], ["O", 0.3966, 0.5779, 0.8698], ["Ga", 0.4849, 0.6959, 0.8375], ["O", 0.2077, 0.1099, 0.8719], ["O", 0.1066, 0.3349, 0.6698], ["O", 0.6456, 0.1323, 0.8432], ["O", 0.2913, 0.9177, 0.7292], ["O", 0.1533, 0.5854, 0.7803], ["O", 0.0448, 0.2032, 0.5075], ["O", 0.4803, 0.4505, 0.4657], ["Ga", 0.1111, 0.6882, 0.5587], ["Zr", 0.3079, 0.9852, 0.9008], ["Ga", 0.126, 0.4137, 0.6118], ["Ga", 0.3782, 0.4115, 0.8516], ["O", 0.5738, 0.8494, 0.6221], ["O", 0.7264, 0.4161, 0.6072], ["O", 0.9768, 0.2881, 0.9532], ["O", 0.4899, 0.9577, 0.4724], ["O", 0.4858, 0.2043, 0.5097], ["O", 0.3765, 0.6537, 0.7101], ["O", 0.1528, 0.2817, 0.5768], ["O", 0.5527, 0.2145, 0.9635], ["O", 0.3429, 0.1807, 0.7099], ["O", 0.9652, 0.1059, 0.8265], ["O", 0.8104, 0.3414, 0.6869], ["Zr", 0.8834, 0.8745, 0.5069], ["O", 0.2898, 0.9974, 0.9598], ["O", 0.062, 0.8631, 0.7652], ["Ga", 0.7487, 0.7117, 0.7013], ["O", 0.2167, 0.9949, 0.5131], ["Zr", 0.5852, 0.0672, 0.5187], ["O", 0.9082, 0.0174, 0.7227], ["O", 0.4982, 0.0185, 0.8932], ["O", 0.7943, 0.0043, 0.6377], ["O", 0.6454, 0.6249, 0.8211], ["O", 0.0776, 0.5214, 0.5614], ["Ga", 0.4829, 0.1789, 0.6808], ["O", 0.8737, 0.7565, 0.879], ["O", 0.488, 0.5317, 0.6394], ["O", 0.6984, 0.3626, 0.8083], ["O", 0.6253, 0.6213, 0.4357], ["Zr", 0.5645, 0.2249, 0.7916], ["O", 0.072, 0.7558, 0.6119], ["O", 0.2926, 0.811, 0.8955], ["O", 0.6368, 0.1108, 0.4421], ["O", 0.1093, 0.2086, 0.7506], ["O", 0.791, 0.0807, 0.5178], ["Zr", 0.1276, 0.1887, 0.8229], ["O", 0.4392, 0.6006, 0.7878], ["O", 0.1337, 0.6305, 0.4323], ["O", 0.5328, 0.6579, 0.5601], ["O", 0.8238, 0.637, 0.567], ["Ga", 0.4197, 0.9361, 0.6085], ["O", 0.5601, 0.2986, 0.6504], ["O", 0.2567, 0.5184, 0.6236], ["O", 0.4845, 0.0496, 0.6451], ["Zr", 0.5975, 0.1987, 0.9045], ["O", 0.1293, 0.1236, 0.431], ["Zr", 0.651, 0.4715, 0.6631], ["Ga", 0.4063, 0.3516, 0.503], ["Ga", 0.2148, 0.2868, 0.7131], ["O", 0.9638, 0.9716, 0.4626], ["O", 0.7489, 0.884, 0.5567], ["Ga", 0.3036, 0.5691, 0.756], ["O", 0.6546, 0.144, 0.5775], ["O", 0.872, 0.8727, 0.9856], ["O", 0.2574, 0.296, 0.4718], ["Ga", 0.9608, 0.4118, 0.6828], ["Zr", 0.0076, 0.6935, 0.7519], ["O", 0.5059, 0.0472, 0.7837], ["Zr", 0.7505, 0.9643, 0.7501], ["Zr", 0.8297, 0.2297, 0.8305], ["O", 0.1196, 0.1312, 0.9907], ["O", 0.7706, 0.4608, 0.9587], ["O", 0.7756, 0.2699, 0.8922], ["O", 0.9497, 0.5602, 0.7091], ["Zr", 0.6776, 0.7273, 0.5876], ["O", 0.0257, 0.7017, 0.9575], ["O", 0.2577, 0.5553, 0.9508], ["O", 0.0218, 0.7779, 0.523], ["Ga", 0.9798, 0.6574, 0.9063], ["Ga", 0.8709, 0.3804, 0.9239], ["O", 0.7962, 0.2862, 0.462], ["O", 0.7798, 0.782, 0.4673], ["Zr", 0.3361, 0.867, 0.5118], ["Ga", 0.0139, 0.6616, 0.6574], ["Ga", 0.5899, 0.8832, 0.9225], ["O", 0.6644, 0.8633, 0.7051], ["O", 0.4657, 0.9513, 0.5521], ["Ga", 0.2738, 0.6484, 0.9048], ["O", 0.7557, 0.1586, 0.7711], ["O", 0.4751, 0.306, 0.8822], ["Ga", 0.8659, 0.4825, 0.578], ["Ga", 0.3488, 0.5279, 0.6713], ["O", 0.9803, 0.3382, 0.8235], ["O", 0.8219, 0.7708, 0.7571], ["O", 0.3048, 0.7841, 0.4587], ["Zr", 0.7898, 0.7413, 0.8267], ["O", 0.2476, 0.0073, 0.5959], ["O", 0.0213, 0.456, 0.4688], ["O", 0.4896, 0.3882, 0.5637], ["O", 0.2805, 0.7216, 0.5516], ["Ga", 0.2864, 0.7861, 0.6945], ["O", 0.0893, 0.9699, 0.6712], ["O", 0.607, 0.8096, 0.8709], ["O", 0.4313, 0.8548, 0.8196], ["O", 0.9337, 0.6216, 0.8074], ["O", 0.5926, 0.3275, 0.7356], ["O", 0.9729, 0.0289, 0.5739], ["O", 0.3802, 0.3755, 0.9863], ["Ga", 0.875, 0.2288, 0.5071], ["Ga", 0.3617, 0.9559, 0.7794], ["O", 0.6955, 0.9935, 0.948], ["Zr", 0.5977, 0.4958, 0.7767], ["O", 0.1278, 0.6288, 0.8758], ["Ga", 0.8002, 0.0388, 0.5793], ["Ga", 0.6324, 0.9671, 0.6585], ["O", 0.7176, 0.6418, 0.6475], ["Ga", 0.7309, 0.2339, 0.7191], ["O", 0.626, 0.6275, 0.9894], ["O", 0.6402, 0.0974, 0.7036], ["Zr", 0.1106, 0.3831, 0.5167], ["Zr", 0.1281, 0.1018, 0.5546], ["Ga", 0.6033, 0.2989, 0.593], ["O", 0.9015, 0.7779, 0.6789], ["O", 0.3175, 0.8251, 0.6409], ["O", 0.1365, 0.7021, 0.6976], ["O", 0.2917, 0.4572, 0.5292], ["O", 0.9431, 0.4949, 0.8898], ["O", 0.7207, 0.9147, 0.8096], ["Ga", 0.572, 0.9611, 0.8365], ["O", 0.2251, 0.0489, 0.7916], ["Zr", 0.1147, 0.0136, 0.738]]}, "structure_after_r2scan": {"lattice_angstrom": [[10.88, 0.0, 0.0], [0.0, 10.88, 0.0], [0.0, 0.0, 32.3]], "sites_fractional": [["Si", 0.0215, 0.0173, 0.4192], ["Si", 0.2236, 0.231, 0.422], ["Si", 0.0362, 0.5181, 0.4227], ["Si", 0.2379, 0.7282, 0.4173], ["Si", 0.5249, 0.0117, 0.4244], ["Si", 0.7318, 0.221, 0.4221], ["Si", 0.5255, 0.514, 0.4212], ["Si", 0.7283, 0.724, 0.4229], ["Si", 0.1272, 0.3738, 0.3781], ["Si", 0.3788, 0.1248, 0.3841], ["Si", 0.127, 0.8727, 0.3786], ["Si", 0.3808, 0.6181, 0.3786], ["Si", 0.6284, 0.3685, 0.3805], ["Si", 0.874, 0.1201, 0.3789], ["Si", 0.6263, 0.8702, 0.3807], ["Si", 0.8784, 0.6195, 0.3835], ["Si", 0.997, 0.2501, 0.3369], ["Si", 0.2536, 0.0011, 0.3382], ["Si", 0.9971, 0.748, 0.338], ["Si", 0.2524, 0.4983, 0.3362], ["Si", 0.4987, 0.2491, 0.3382], ["Si", 0.7487, 0.9966, 0.337], ["Si", 0.4991, 0.7501, 0.337], ["Si", 0.7534, 0.4974, 0.3384], ["Si", 0.125, 0.125, 0.2947], ["Si", 0.375, 0.375, 0.2947], ["Si", 0.125, 0.625, 0.2947], ["Si", 0.375, 0.875, 0.2947], ["Si", 0.625, 0.125, 0.2947], ["Si", 0.875, 0.375, 0.2947], ["Si", 0.625, 0.625, 0.2947], ["Si", 0.875, 0.875, 0.2947], ["Si", 0.0, 0.0, 0.2526], ["Si", 0.25, 0.25, 0.2526], ["Si", 0.0, 0.5, 0.2526], ["Si", 0.25, 0.75, 0.2526], ["Si", 0.5, 0.0, 0.2526], ["Si", 0.75, 0.25, 0.2526], ["Si", 0.5, 0.5, 0.2526], ["Si", 0.75, 0.75, 0.2526], ["Si", 0.125, 0.375, 0.2105], ["Si", 0.375, 0.125, 0.2105], ["Si", 0.125, 0.875, 0.2105], ["Si", 0.375, 0.625, 0.2105], ["Si", 0.625, 0.375, 0.2105], ["Si", 0.875, 0.125, 0.2105], ["Si", 0.625, 0.875, 0.2105], ["Si", 0.875, 0.625, 0.2105], ["Si", 0.0, 0.25, 0.1684], ["Si", 0.25, 0.0, 0.1684], ["Si", 0.0, 0.75, 0.1684], ["Si", 0.25, 0.5, 0.1684], ["Si", 0.5, 0.25, 0.1684], ["Si", 0.75, 0.0, 0.1684], ["Si", 0.5, 0.75, 0.1684], ["Si", 0.75, 0.5, 0.1684], ["Si", 0.125, 0.125, 0.1263], ["Si", 0.375, 0.375, 0.1263], ["Si", 0.125, 0.625, 0.1263], ["Si", 0.375, 0.875, 0.1263], ["Si", 0.625, 0.125, 0.1263], ["Si", 0.875, 0.375, 0.1263], ["Si", 0.625, 0.625, 0.1263], ["Si", 0.875, 0.875, 0.1263], ["Si", 0.9941, 0.0024, 0.0824], ["Si", 0.2467, 0.2564, 0.084], ["Si", 0.0008, 0.5014, 0.0826], ["Si", 0.247, 0.7523, 0.0827], ["Si", 0.4995, 0.0019, 0.0838], ["Si", 0.7493, 0.2491, 0.0827], ["Si", 0.4971, 0.504, 0.085], ["Si", 0.7504, 0.7509, 0.0847], ["Si", 0.1284, 0.3838, 0.0383], ["Si", 0.3739, 0.1305, 0.0432], ["Si", 0.1185, 0.8752, 0.0399], ["Si", 0.3761, 0.6295, 0.0408], ["Si", 0.6227, 0.3798, 0.0436], ["Si", 0.8694, 0.1278, 0.0363], ["Si", 0.6279, 0.8781, 0.0423], ["Si", 0.8725, 0.6264, 0.0415], ["Si", 0.0219, 0.2369, 0.9983], ["Si", 0.2248, 0.0295, 0.004], ["Si", 0.9716, 0.7695, 0.9982], ["Si", 0.2809, 0.4882, 0.9962], ["Si", 0.4786, 0.2772, 0.003], ["Si", 0.7632, 0.9741, 0.9947], ["Si", 0.527, 0.7327, 0.0018], ["Si", 0.726, 0.5205, 0.0011], ["Zr", 0.0643, 0.492, 0.8358], ["O", 0.2964, 0.4233, 0.7197], ["O", 0.489, 0.796, 0.9573], ["O", 0.6656, 0.5594, 0.7243], ["O", 0.9083, 0.35, 0.5442], ["Zr", 0.3991, 0.5283, 0.5753], ["O", 0.2167, 0.3634, 0.8418], ["O", 0.9716, 0.4919, 0.6304], ["Ga", 0.1682, 0.8852, 0.6256], ["O", 0.4471, 0.3732, 0.8004], ["Ga", 0.9215, 0.9429, 0.6688], ["O", 0.4012, 0.5637, 0.8715], ["Ga", 0.488, 0.686, 0.8393], ["O", 0.2157, 0.0981, 0.8717], ["O", 0.0986, 0.3299, 0.671], ["O", 0.6642, 0.1089, 0.8475], ["O", 0.296, 0.9062, 0.7308], ["O", 0.155, 0.5717, 0.7807], ["O", 0.0431, 0.1988, 0.5077], ["O", 0.4761, 0.4548, 0.4635], ["Ga", 0.112, 0.6838, 0.5569], ["Zr", 0.3106, 0.972, 0.9023], ["Ga", 0.1219, 0.4092, 0.611], ["Ga", 0.3806, 0.3981, 0.8533], ["O", 0.574, 0.8448, 0.6221], ["O", 0.729, 0.4011, 0.611], ["O", 0.9819, 0.2875, 0.9534], ["O", 0.4869, 0.9608, 0.4716], ["O", 0.4829, 0.2108, 0.5095], ["O", 0.3698, 0.6409, 0.7111], ["O", 0.1486, 0.2753, 0.5776], ["O", 0.5451, 0.2235, 0.9608], ["O", 0.3264, 0.1651, 0.7054], ["O", 0.97, 0.094, 0.8291], ["O", 0.8044, 0.3391, 0.6929], ["Zr", 0.8814, 0.8713, 0.5057], ["O", 0.2873, 0.9839, 0.9606], ["O", 0.065, 0.8535, 0.7646], ["Ga", 0.7523, 0.7045, 0.7018], ["O", 0.2134, 0.9936, 0.513], ["Zr", 0.5804, 0.0709, 0.5166], ["O", 0.9113, 0.0086, 0.7226], ["O", 0.4994, 0.0069, 0.8943], ["O", 0.7928, 0.0044, 0.6381], ["O", 0.6483, 0.6149, 0.8225], ["O", 0.0827, 0.5162, 0.5609], ["Ga", 0.4777, 0.1676, 0.6838], ["O", 0.8776, 0.7478, 0.8777], ["O", 0.4859, 0.5231, 0.6434], ["O", 0.6986, 0.3539, 0.8128], ["O", 0.6235, 0.6219, 0.4345], ["Zr", 0.56, 0.2239, 0.8046], ["O", 0.0763, 0.7479, 0.6111], ["O", 0.3016, 0.798, 0.8925], ["O", 0.6326, 0.1131, 0.4416], ["O", 0.1072, 0.197, 0.7517], ["O", 0.7862, 0.0752, 0.5176], ["Zr", 0.1313, 0.1776, 0.8243], ["O", 0.443, 0.6008, 0.7879], ["O", 0.135, 0.628, 0.4325], ["O", 0.5328, 0.6444, 0.5626], ["O", 0.8188, 0.6241, 0.5679], ["Ga", 0.4216, 0.9324, 0.6079], ["O", 0.5626, 0.2884, 0.6559], ["O", 0.2568, 0.5048, 0.6244], ["O", 0.4867, 0.0449, 0.6454], ["Zr", 0.6116, 0.1745, 0.908], ["O", 0.1239, 0.1225, 0.4297], ["Zr", 0.6489, 0.466, 0.6655], ["Ga", 0.3953, 0.3468, 0.4947], ["Ga", 0.2064, 0.2779, 0.7133], ["O", 0.9628, 0.9706, 0.4624], ["O", 0.7531, 0.8739, 0.5579], ["Ga", 0.3076, 0.5553, 0.7582], ["O", 0.6525, 0.1356, 0.5778], ["O", 0.868, 0.8715, 0.9826], ["O", 0.2493, 0.2937, 0.4683], ["Ga", 0.9532, 0.4082, 0.683], ["Zr", 0.0133, 0.6839, 0.7525], ["O", 0.4995, 0.0502, 0.7901], ["Zr", 0.7524, 0.9603, 0.7498], ["Zr", 0.8347, 0.2161, 0.8327], ["O", 0.1234, 0.1296, 0.9884], ["O", 0.7696, 0.4635, 0.9575], ["O", 0.7808, 0.2582, 0.8947], ["O", 0.9446, 0.5613, 0.7071], ["Zr", 0.6771, 0.7201, 0.5881], ["O", 0.026, 0.7043, 0.9568], ["O", 0.2506, 0.5506, 0.9518], ["O", 0.0168, 0.7712, 0.5224], ["Ga", 0.9816, 0.6503, 0.9068], ["Ga", 0.8716, 0.3765, 0.9255], ["O", 0.793, 0.2835, 0.4625], ["O", 0.7753, 0.7821, 0.4668], ["Zr", 0.3337, 0.8656, 0.5113], ["Ga", 0.0107, 0.659, 0.6563], ["Ga", 0.5923, 0.8755, 0.9237], ["O", 0.6671, 0.8567, 0.7051], ["O", 0.4665, 0.9514, 0.5514], ["Ga", 0.2757, 0.6386, 0.9057], ["O", 0.7562, 0.149, 0.7741], ["O", 0.4911, 0.2696, 0.8693], ["Ga", 0.8584, 0.47, 0.579], ["Ga", 0.3441, 0.5146, 0.6728], ["O", 0.9836, 0.3266, 0.8246], ["O", 0.8281, 0.76, 0.7554], ["O", 0.3026, 0.7859, 0.4579], ["Zr", 0.7933, 0.7298, 0.8262], ["O", 0.2484, 0.0006, 0.5954], ["O", 0.021, 0.4539, 0.4684], ["O", 0.4908, 0.3764, 0.5726], ["O", 0.278, 0.7225, 0.5503], ["Ga", 0.2876, 0.7772, 0.6951], ["O", 0.091, 0.9641, 0.6704], ["O", 0.6123, 0.8012, 0.8721], ["O", 0.4408, 0.8434, 0.819], ["O", 0.9359, 0.6095, 0.8069], ["O", 0.5839, 0.3153, 0.7425], ["O", 0.9698, 0.0237, 0.574], ["O", 0.3779, 0.3762, 0.9855], ["Ga", 0.8732, 0.2224, 0.5066], ["Ga", 0.3643, 0.9477, 0.7814], ["O", 0.6921, 0.9996, 0.9476], ["Zr", 0.5968, 0.4866, 0.7781], ["O", 0.1297, 0.6195, 0.8762], ["Ga", 0.7969, 0.0307, 0.5791], ["Ga", 0.6334, 0.9611, 0.6591], ["O", 0.7148, 0.6333, 0.6484], ["Ga", 0.7207, 0.2297, 0.724], ["O", 0.6267, 0.6275, 0.988], ["O", 0.638, 0.0882, 0.7064], ["Zr", 0.1082, 0.3792, 0.5155], ["Zr", 0.1252, 0.0969, 0.5549], ["Ga", 0.6045, 0.2836, 0.5986], ["O", 0.8951, 0.7759, 0.6735], ["O", 0.3201, 0.8216, 0.6419], ["O", 0.1332, 0.6998, 0.6968], ["O", 0.2953, 0.4435, 0.5288], ["O", 0.9435, 0.488, 0.8897], ["O", 0.7187, 0.8991, 0.8073], ["Ga", 0.5771, 0.9493, 0.8373], ["O", 0.2255, 0.0389, 0.7915], ["Zr", 0.1196, 0.0048, 0.7373]]}, "definitions": "The barrier for holes is the channel's valence edge less the insulator's, and that for electrons is the insulator's conduction edge less the channel's. By our own rule, the glass's valence edge passes over one filled level for every 20 anions, which in oxides usually puts it 0.2 to 0.7 eV under the highest, and with nitrogen can put it further. Its conduction edge passes over up to as many empty levels that are spread over fewer than ten atoms.", "run_times": ["r²SCAN and HSE06 on the channel's crystal in our DFT code (8 atoms): 26 s on 16 vCPUs (Intel Xeon).", "melt, quench and vibrations of the glass with PET-MAD, 6 runs (108 atoms): 845 to 2,530 s each on 4 vCPUs (AMD EPYC, Intel Xeon).", "r²SCAN relaxation of the glass in our DFT code, 6 runs (108 atoms): 100 to 278 s each on 16 vCPUs (AMD EPYC, Intel Xeon).", "levels of the glass in our DFT code, once with HSE06 and twice with dielectric-dependent PBE0, 6 runs (108 atoms): 224 to 487 s each on 16 vCPUs (AMD EPYC, Intel Xeon).", "melt and quench of the insulator on the channel with PET-MAD, 10 runs (231 atoms): 720 to 1,363 s each on 16 vCPUs (AMD EPYC, Intel Xeon).", "r²SCAN relaxation of the stack in our DFT code, 10 runs (231 atoms): 115 to 566 s each on 16 vCPUs (AMD EPYC, Intel Xeon)."]}